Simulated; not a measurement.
{"what": "The least recoil energy that knocks WH off a surface, as in sputtering and in the ion step of plasma atomic layer etching", "surface": "bare W(110), then modified (added H: 3 in the cell, or 3.5 per nm²)", "kick": "It's given to the group WH, led by its W, with ligands that it shared with its neighbours, along the outward normal.", "series": "Other records change the material, its ending, the modifier, its coverage, the kicked atoms or the angle.", "method": "Born–Oppenheimer molecular dynamics in plane-wave PAW DFT, with r²SCAN in VASP, a cutoff of 400 eV and no dipole correction. It has a shifted 2×2 mesh, Gaussian smearing of 0.2 eV, whose free energy it follows, and the PAW files H and W.", "search": "The kicked atoms are given one common velocity, and the rest start still, at 0 K. Velocity Verlet moves them on VASP's forces, with no thermostat and a time step that keeps each move under about 0.1 Å. As bonds stretch, the electrons are solved again from spin-polarised starts, and a lower state is taken. A trial near the threshold then goes back to about where that state became the lower. The energy that it still gains is added to the outward motion of the kicked atoms and their ligands. A trial ends once the leading atom has turned back, or has come clear, with whatever it carries, by 2.5 Å more than the covalent radii's sum and at least 4 Å, or by 0.8 Å less once it's over the whole slab and pulled by under 0.2 eV/Å. One that does neither in 1.6 ps or 700 steps, or that nears the slab's next image, counts as not leaving. One that is clear counts as leaving if it has energy to spare. That is its kinetic energy along the normal, less the binding that remains and the numerical drift of the total energy, of which a hot molecule, or one with atoms that weren't kicked, is charged only its rise's share. The binding comes from the slab and the fragment calculated apart, each neutral and as it stands. Kicks are tried until one that takes it off and one that doesn't lie within 6%. That assumes that a stronger kick never does less, which can fail where the atom runs into others or can take them with it. Where that seemed likely, a weaker kick was tried too.", "limits": "This is one site and one direction, and counts only the first flight. What leaves is taken to be neutral, and the electrons stay in their lowest state that was found. Their total spin is free to change, which a real flight may be too quick for, and would then cost more. There are no vibrations, which would spread the threshold, and no spin–orbit coupling, which would lower it for a heavy open-shell atom. It isn't the ion energy at which sputtering begins, since an ion passes on only part of its energy, and that has to be turned outwards.", "check_against_measurements": "Three thresholds in r²SCAN were checked against electron-beam damage. A threshold's largest part is the energy to free an atom, which was checked by 24 elements' cohesive energies, without zero-point or spin–orbit terms. In r²SCAN those are a mean of 0.36 eV (6%) off, and the differences between elements 0.51 eV (25%), of which 94% have the right sign. The three thresholds meet the marks that were set beforehand, but those differences miss theirs, of 20%, so a comparison between elemental solids is rough. W's own cohesive energy is 8.06 eV, 9.4% under the measured one (Kittel, 2005). Its bonds to other elements weren't checked.", "slab": "W₆₀H₃, over 85 Å². The slab was cut from the bulk crystal, with 5 atomic layers. The lowest 2 are held at the bulk's places. The modified layer is the lowest, in r²SCAN+rVV10 in our DFT code, of those that learned potentials proposed after 7,486 trial structures. A plasma leaves a layer that is less ordered, and often thicker. Its lattice is r²SCAN+rVV10's, from our DFT code. Its free atoms were relaxed in r²SCAN in VASP, to a largest force of 0.04 eV/Å.", "threshold_in_r²SCAN": {"eV": 10.6, "between_eV": [10.31, 10.88], "found": "as the middle of those two kicks, to within 2.7%", "the_W_leaves_just_above_it_as": "W"}, "the_kicked_atoms": {"about": "In r²SCAN, before the kick. Bonds are judged by distance, up to 1.25 times the covalent radii's sum, but none is counted between a compound's cations, and only one for an H on a non-metal. Bader's charges scatter by about 0.1 e between like atoms.", "kicked_mass_Da": 184.8, "depth_of_the_W_under_the_highest_atom_Å": 1.06, "bonds_to_the_rest_Å": {"W–W": [2.67, 2.69, 2.69, 2.72, 2.76, 2.79, 3.09, 3.12, 3.13, 3.19], "H–W": [1.92, 2.02]}, "bonds_within_the_group_Å": {"W–H": [2.04]}, "Bader_charges_e": {"the_kicked_W": 0.07, "the_whole_group": -0.38, "mean_of_the_atoms_that_hold_it": {"W": 0.05}}}, "frozen_removal_energy": {"about": "The energy to take the kicked atoms far away with every atom frozen, theirs and the slab's, as single points on the r²SCAN structure. The slab and the free atoms are each neutral, and each the lowest that a few starting spins led to. The other methods start from r²SCAN's electronic states, and only rVV10 has long-range dispersion. Nothing relaxes, so it's more than a desorption energy.", "eV": {"r²SCAN": 11.12, "r²SCAN+rVV10": 11.55, "PBEsol": 12.27, "RPBE": 10.13}, "the_methods": "agree that it costs energy", "spread_eV": 2.15, "spread_%_of_r²SCAN's": 19.3, "moments_in_r²SCAN_μB": {"free WH": 5, "the slab that is left": 0.0}}, "trials_in_r²SCAN": [{"kick_eV": 10.31, "outcome": "the W turned back", "kicked_atoms_that_the_W_left_behind": ["H"], "after_fs": 444, "steps_calculated": 212, "highest_rise_of_the_group's_centre_Å": 3.92, "gained_by_changes_of_spin_state_eV": 0.02, "drift_of_the_total_energy_%_of_the_kick": 0.1}, {"kick_eV": 10.88, "outcome": "W leaves", "kicked_atoms_that_the_W_left_behind": ["H"], "after_fs": 324, "steps_calculated": 154, "highest_rise_of_the_group's_centre_Å": 4.62, "kinetic_energy_along_the_normal_eV": 0.32, "binding_that_remains_eV": 0.19, "spare_eV": 0.11, "gained_by_changes_of_spin_state_eV": 0.02, "drift_of_the_total_energy_%_of_the_kick": 0.2}, {"kick_eV": 15.88, "outcome": "W leaves", "kicked_atoms_that_the_W_left_behind": ["H"], "after_fs": 160, "steps_calculated": 80, "highest_rise_of_the_group's_centre_Å": 4.77, "kinetic_energy_along_the_normal_eV": 5.47, "binding_that_remains_eV": 0.18, "spare_eV": 5.26, "gained_by_changes_of_spin_state_eV": 0.01, "drift_of_the_total_energy_%_of_the_kick": 0.2}], "the_slowest_flight_that_left": {"about": "In r²SCAN, after the kick of 10.88 eV. The rise, the kinetic energy and the pull are along the normal, for the centre of mass of the kicked atoms with any ligands that hung on them, less any that have broken away. Their moment is that within the PAW spheres, which hold only part of it.", "columns": ["fs", "rise_Å", "kinetic_energy_eV", "the_cell's_potential_energy_eV", "pull_back_eV_per_Å", "moment_μB"], "rows": [[16.19, 0.53, 9.62, 1.18, 3.45, 0.0], [31.59, 1.0, 8.12, 2.64, 3.42, 1.37], [51.39, 1.54, 6.22, 4.46, 3.73, 2.24], [71.19, 2.01, 4.4, 6.19, 3.6, 3.33], [97.04, 2.5, 2.89, 7.74, 2.77, 3.88], [131.55, 3.02, 1.67, 9.05, 2.01, 4.18], [174.62, 3.51, 0.91, 9.64, 0.56, 4.38], [234.34, 4.01, 0.54, 9.82, 0.9, 4.5], [305.45, 4.5, 0.35, 10.09, 0.24, 4.54]], "hardest_pull_eV_per_Å": 4.09, "at_a_rise_of_Å": 1.76, "as_W_comes_clear": {"angle_from_the_normal_deg": 21, "kinetic_energy_of_its_sideways_motion_eV": 0.05, "kinetic_energy_of_the_slab_eV": 0.42, "largest_move_of_an_atom_of_the_slab_Å": 0.36}}, "tests_of_the_method": {"The frozen removal energy in r²SCAN on a shifted 4×4 mesh": {"eV": 11.23, "difference_eV": 0.1, "difference_%": 0.9}}, "structure": {"about": "In Å, with atoms counted from 0.", "cell": [[10.485, 0.0, 0.0], [-3.813, 8.088, 0.0], [0.0, 0.0, 23.9]], "symbols": ["W", "W", "W", "W", "W", "W", "W", "W", "W", "W", "W", "W", "W", "W", "W", "W", "W", "W", "W", "W", "W", "W", "W", "W", "W", "W", "W", "W", "W", "W", "W", "W", "W", "W", "W", "W", "W", "W", "W", "W", "W", "W", "W", "W", "W", "W", "W", "W", "W", "W", "W", "W", "W", "W", "W", "W", "W", "W", "W", "W", "H", "H", "H"], "positions": [[-0.477, 4.718, 2.0], [0.0, 7.414, 2.0], [1.43, 0.674, 2.0], [1.906, 3.37, 2.0], [2.383, 6.066, 2.0], [4.289, 2.022, 2.0], [4.766, 4.718, 2.0], [5.242, 7.414, 2.0], [6.672, 0.674, 2.0], [7.149, 3.37, 2.0], [-2.86, 6.066, 2.0], [-0.953, 2.022, 2.0], [0.953, 5.392, 4.235], [5.242, 0.0, 4.235], [2.86, 1.348, 4.235], [3.336, 4.044, 4.235], [3.813, 6.74, 4.235], [5.719, 2.696, 4.235], [6.196, 5.392, 4.235], [0.0, 0.0, 4.235], [8.102, 1.348, 4.235], [-1.906, 4.044, 4.235], [-1.43, 6.74, 4.235], [0.477, 2.696, 4.235], [2.381, 6.065, 6.469], [6.674, 0.675, 6.47], [4.288, 2.021, 6.47], [4.769, 4.717, 6.472], [5.241, 7.412, 6.47], [7.147, 3.369, 6.469], [-2.858, 6.067, 6.47], [1.428, 0.673, 6.469], [-0.95, 2.021, 6.472], [-0.478, 4.716, 6.47], [0.003, 7.413, 6.472], [1.908, 3.371, 6.47], [3.805, 6.737, 8.709], [8.108, 1.349, 8.706], [5.718, 2.689, 8.711], [6.206, 5.385, 8.702], [-0.001, -0.007, 8.712], [-1.914, 4.041, 8.709], [-1.424, 6.741, 8.706], [2.852, 1.345, 8.709], [0.487, 2.689, 8.702], [0.953, 5.385, 8.711], [5.253, -0.007, 8.702], [3.342, 4.045, 8.706], [5.247, 7.388, 10.839], [-0.922, 2.01, 10.866], [7.136, 3.389, 10.87], [-2.855, 6.038, 10.873], [1.417, 0.693, 10.87], [-0.472, 4.692, 10.839], [0.031, 7.402, 10.866], [4.294, 1.996, 10.839], [1.911, 3.342, 10.873], [2.37, 6.085, 10.87], [6.677, 0.646, 10.873], [4.797, 4.706, 10.866], [7.818, 1.937, 11.93], [2.099, -0.759, 11.93], [3.052, 4.633, 11.93]], "held_atoms": [0, 1, 2, 3, 4, 5, 6, 7, 8, 9, 10, 11, 12, 13, 14, 15, 16, 17, 18, 19, 20, 21, 22, 23], "kicked_atoms": [49, 60], "direction_of_the_kick": [0, 0, 1], "moves_of_over_0.2_Å_by_the_end_of_the_trial_at_10.88_eV": {"W 49": [0.42, 0.17, 4.62], "W 52": [0.2, 0.02, -0.06], "H 60": [-0.33, -0.13, -0.02]}}, "run_times": ["r²SCAN relaxation in VASP (63 atoms): 1,151 s on 32 vCPUs (AMD EPYC).", "single point in VASP (r²SCAN), 6 runs (61 to 63 atoms): 241 to 765 s each on 32 vCPUs (AMD EPYC, Intel Xeon).", "single points of a free atom or molecule in VASP, in several spin states (r²SCAN), 2 runs (1 to 2 atoms): 238 to 588 s each on 16 vCPUs (AMD EPYC).", "a leg of a r²SCAN trajectory in VASP, 12 runs (63 atoms): 1,105 to 5,774 s each on 32 vCPUs (AMD EPYC, Intel Xeon).", "single points in VASP (r²SCAN, r²SCAN+rVV10, PBEsol, RPBE), 2 runs (61 to 63 atoms): 353 to 425 s each on 32 vCPUs (AMD EPYC, Intel Xeon).", "single points of a free atom or molecule in VASP, in several spin states (r²SCAN, r²SCAN+rVV10, PBEsol, RPBE) (2 atoms): 345 s on 16 vCPUs (Intel Xeon).", "r²SCAN single point in VASP, with Bader's charges by critic2 (63 atoms): 252 s on 32 vCPUs (Intel Xeon)."]}